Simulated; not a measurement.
{"series": "The ions of HfF(NMe2)ₙ, in the gas", "what_changes": "the number of NMe2 ligands, n", "about": "These values are gathered from the members' own records, and the series may have further members that aren't given here. A pair of members is compared in the methods that have both. The methods disagree on it if two put it in opposite orders, each by more than any stated margin, and it's otherwise too close to tell if one is within that margin. Signs are counted likewise. A percentage is null where the mean size is within the margin. Agreement between methods doesn't show that they're right.", "quantities": [{"quantity": "the vertical ionisation energy, in eV", "methods_and_checks": ["Single points in PySCF, in a triple-zeta basis with diffuse functions (quadruple zeta for CCSD(T)), on ωB97X-D3(BJ) structures, with a shared spin–orbit shift and, unless the value is vertical, zero-point energy. A member may never have been made. The check that follows covers only the members that are marked as within it. On 24 measured vertical ionisation energies of transition metals' compounds (d⁰ and d¹⁰ halides and oxides, metallocenes and two carbonyls), ωB97M-V is off by a mean of 0.22 eV (2.3%), which passes the limit of 5% that was set beforehand, as do its trends."], "members": [{"member": "HfF", "note": "In ωB97M-V, HfF⁺ at the neutral's structure is a mixture of spins (⟨S²⟩ is 0.43, against 0.00 for a pure singlet), and no energy is corrected for that.", "ωB97M-V": 7.24, "PBE0-D3(BJ)": 7.22, "r²SCAN-D4": 7.11, "B2GP-PLYP-D3(BJ)": 7.23, "CCSD(T)": 7.3}, {"member": "HfF(NMe2)", "ωB97M-V": 6.82, "PBE0-D3(BJ)": 6.57, "r²SCAN-D4": 6.39, "B2GP-PLYP-D3(BJ)": 6.66, "CCSD(T)": 6.87}, {"member": "HfF(NMe2)2", "ωB97M-V": 6.14, "PBE0-D3(BJ)": 6.18, "r²SCAN-D4": 6.24, "B2GP-PLYP-D3(BJ)": 6.09}, {"member": "HfF(NMe2)3", "ωB97M-V": 8.1, "PBE0-D3(BJ)": 7.65, "r²SCAN-D4": 7.32, "B2GP-PLYP-D3(BJ)": 8.08}], "agreement": {"margin": 0.05, "all methods": {"on_each_member's_sign": {"agree": 4, "disagree": 0}, "on_each_pair's_order": {"agree": 6, "disagree": 0}}, "PBE0-D3(BJ) against ωB97M-V": {"on_each_member's_sign": {"agree": 4, "disagree": 0}, "on_each_pair's_order": {"agree": 6, "disagree": 0}, "mean_difference": -0.17, "mean_absolute_difference_as_percent_of_the_mean_size": 2.7, "mean_absolute_difference_in_changes_between_members_as_percent_of_their_mean_size": 27.0}, "r²SCAN-D4 against ωB97M-V": {"on_each_member's_sign": {"agree": 4, "disagree": 0}, "on_each_pair's_order": {"agree": 6, "disagree": 0}, "mean_difference": -0.31, "mean_absolute_difference_as_percent_of_the_mean_size": 5.1, "mean_absolute_difference_in_changes_between_members_as_percent_of_their_mean_size": 46.7}, "B2GP-PLYP-D3(BJ) against ωB97M-V": {"on_each_member's_sign": {"agree": 4, "disagree": 0}, "on_each_pair's_order": {"agree": 6, "disagree": 0}, "mean_difference": -0.06, "mean_absolute_difference_as_percent_of_the_mean_size": 0.8, "mean_absolute_difference_in_changes_between_members_as_percent_of_their_mean_size": 7.6}, "CCSD(T) against ωB97M-V": {"on_each_member's_sign": {"agree": 2, "disagree": 0}, "on_each_pair's_order": {"agree": 1, "disagree": 0}, "mean_difference": 0.055, "mean_absolute_difference_as_percent_of_the_mean_size": 0.8, "mean_absolute_difference_in_changes_between_members_as_percent_of_their_mean_size": 2.4}}}, {"quantity": "the adiabatic ionisation energy, in eV", "methods_and_checks": ["Single points in PySCF, in a triple-zeta basis with diffuse functions (quadruple zeta for CCSD(T)), on ωB97X-D3(BJ) structures, with a shared spin–orbit shift and, unless the value is vertical, zero-point energy. A member may never have been made. Each ion has the lowest form that any start reached. Other isomers weren't searched for, and may lie lower. The check that follows covers only the members that are marked as within it. On 23 measured adiabatic ionisation energies of transition metals' compounds (small oxides, carbonyls, Cp compounds and three monofluorides), ωB97M-V is off by a mean of 0.22 eV (2.9%), which passes the limit of 5% that was set beforehand, as do its trends."], "members": [{"member": "HfF", "note": "In ωB97M-V, HfF⁺ is a mixture of spins (⟨S²⟩ is 0.38, against 0.00 for a pure singlet), and no energy is corrected for that.", "ωB97M-V": 7.15, "PBE0-D3(BJ)": 7.12, "r²SCAN-D4": 7.02, "B2GP-PLYP-D3(BJ)": 7.15, "CCSD(T)": 7.22}, {"member": "HfF(NMe2)", "ωB97M-V": 6.59, "PBE0-D3(BJ)": 6.33, "r²SCAN-D4": 6.09, "B2GP-PLYP-D3(BJ)": 6.45, "CCSD(T)": 6.67}, {"member": "HfF(NMe2)2", "ωB97M-V": 5.96, "PBE0-D3(BJ)": 5.98, "r²SCAN-D4": 6.02, "B2GP-PLYP-D3(BJ)": 5.92}, {"member": "HfF(NMe2)3", "ωB97M-V": 7.33, "PBE0-D3(BJ)": 7.07, "r²SCAN-D4": 6.92, "B2GP-PLYP-D3(BJ)": 7.27}], "agreement": {"margin": 0.05, "all methods": {"on_each_member's_sign": {"agree": 4, "disagree": 0}, "on_each_pair's_order": {"agree": 5, "disagree": 1}}, "PBE0-D3(BJ) against ωB97M-V": {"on_each_member's_sign": {"agree": 4, "disagree": 0}, "on_each_pair's_order": {"agree": 5, "disagree": 0, "too_close_to_tell": 1}, "mean_difference": -0.132, "mean_absolute_difference_as_percent_of_the_mean_size": 2.1, "mean_absolute_difference_in_changes_between_members_as_percent_of_their_mean_size": 22.9}, "r²SCAN-D4 against ωB97M-V": {"on_each_member's_sign": {"agree": 4, "disagree": 0}, "on_each_pair's_order": {"agree": 5, "disagree": 1}, "mean_difference": -0.245, "mean_absolute_difference_as_percent_of_the_mean_size": 4.1, "mean_absolute_difference_in_changes_between_members_as_percent_of_their_mean_size": 42.0}, "B2GP-PLYP-D3(BJ) against ωB97M-V": {"on_each_member's_sign": {"agree": 4, "disagree": 0}, "on_each_pair's_order": {"agree": 6, "disagree": 0}, "mean_difference": -0.06, "mean_absolute_difference_as_percent_of_the_mean_size": 0.9, "mean_absolute_difference_in_changes_between_members_as_percent_of_their_mean_size": 9.4}, "CCSD(T) against ωB97M-V": {"on_each_member's_sign": {"agree": 2, "disagree": 0}, "on_each_pair's_order": {"agree": 1, "disagree": 0}, "mean_difference": 0.075, "mean_absolute_difference_as_percent_of_the_mean_size": 1.1, "mean_absolute_difference_in_changes_between_members_as_percent_of_their_mean_size": 1.8}}}, {"quantity": "the adiabatic electron affinity, in eV", "methods_and_checks": ["Single points in PySCF, in a triple-zeta basis with diffuse functions (quadruple zeta for CCSD(T)), on ωB97X-D3(BJ) structures, with a shared spin–orbit shift and, unless the value is vertical, zero-point energy. A member may never have been made. Each ion has the lowest form that any start reached. Other isomers weren't searched for, and may lie lower. The check that follows covers only the members that are marked as within it. On 36 measured adiabatic electron affinities of transition metals' compounds (mostly oxides and carbonyls, with only two halides), ωB97M-V is off by a mean of 0.20 eV (9.8%), which passes the limit of 12% that was set beforehand, as do its trends."], "members": [{"member": "HfF", "note": "In ωB97M-V the anion lies above the neutral and a free electron, so it's at best metastable. HfF⁻ holds its electron so weakly that more diffuse functions might bind it markedly more.", "ωB97M-V": -0.01, "PBE0-D3(BJ)": 0.22, "r²SCAN-D4": 0.29, "B2GP-PLYP-D3(BJ)": 0.04, "CCSD(T)": 0.11}, {"member": "HfF(NMe2)", "ωB97M-V": 0.31, "PBE0-D3(BJ)": 0.45, "r²SCAN-D4": 0.62, "B2GP-PLYP-D3(BJ)": 0.32, "CCSD(T)": 0.31}, {"member": "HfF(NMe2)2", "ωB97M-V": 0.37, "PBE0-D3(BJ)": 0.29, "r²SCAN-D4": 0.24, "B2GP-PLYP-D3(BJ)": 0.4}, {"member": "HfF(NMe2)3", "note": "In ωB97M-V the anion lies above the neutral and a free electron, so it's at best metastable.", "ωB97M-V": -0.59, "PBE0-D3(BJ)": -0.56, "r²SCAN-D4": -0.5, "B2GP-PLYP-D3(BJ)": -0.62}], "agreement": {"margin": 0.05, "all methods": {"on_each_member's_sign": {"agree": 3, "disagree": 0, "too_close_to_tell": 1}, "on_each_pair's_order": {"agree": 4, "disagree": 1, "too_close_to_tell": 1}}, "PBE0-D3(BJ) against ωB97M-V": {"on_each_member's_sign": {"agree": 3, "disagree": 0, "too_close_to_tell": 1}, "on_each_pair's_order": {"agree": 5, "disagree": 1}, "mean_difference": 0.08, "mean_absolute_difference_as_percent_of_the_mean_size": 37.5, "mean_absolute_difference_in_changes_between_members_as_percent_of_their_mean_size": 32.5}, "r²SCAN-D4 against ωB97M-V": {"on_each_member's_sign": {"agree": 3, "disagree": 0, "too_close_to_tell": 1}, "on_each_pair's_order": {"agree": 4, "disagree": 1, "too_close_to_tell": 1}, "mean_difference": 0.142, "mean_absolute_difference_as_percent_of_the_mean_size": 64.8, "mean_absolute_difference_in_changes_between_members_as_percent_of_their_mean_size": 47.8}, "B2GP-PLYP-D3(BJ) against ωB97M-V": {"on_each_member's_sign": {"agree": 3, "disagree": 0, "too_close_to_tell": 1}, "on_each_pair's_order": {"agree": 6, "disagree": 0}, "mean_difference": 0.015, "mean_absolute_difference_as_percent_of_the_mean_size": 9.4, "mean_absolute_difference_in_changes_between_members_as_percent_of_their_mean_size": 8.1}, "CCSD(T) against ωB97M-V": {"on_each_member's_sign": {"agree": 1, "disagree": 0, "too_close_to_tell": 1}, "on_each_pair's_order": {"agree": 1, "disagree": 0}, "mean_difference": 0.06, "mean_absolute_difference_as_percent_of_the_mean_size": 37.5, "mean_absolute_difference_in_changes_between_members_as_percent_of_their_mean_size": 37.5}}}, {"quantity": "the peak of the total cross section for ionisation by electrons, in Å²", "methods_and_checks": ["The binary-encounter-Bethe (BEB) model, on PySCF's Hartree–Fock orbitals with its threshold moved to DFT's ionisation energy, or on G₀W₀'s levels from ωB97X-D3(BJ). Both have core potentials beyond Ne. On 1 measured peak cross section of a transition metal's compound, BEB on Hartree–Fock's levels is off by 0.30 Å² (2.0%), but that is too few to judge."], "members": [{"member": "HfF", "BEB on Hartree–Fock's levels": 6.79, "BEB on G₀W₀'s levels": 7.32}, {"member": "HfF(NMe2)", "BEB on Hartree–Fock's levels": 13.2, "BEB on G₀W₀'s levels": 15.1}, {"member": "HfF(NMe2)2", "BEB on Hartree–Fock's levels": 20.4, "BEB on G₀W₀'s levels": 23.4}, {"member": "HfF(NMe2)3", "BEB on Hartree–Fock's levels": 27.9, "BEB on G₀W₀'s levels": 31.6}], "agreement": {"BEB on G₀W₀'s levels against BEB on Hartree–Fock's levels": {"on_each_member's_sign": {"agree": 4, "disagree": 0}, "on_each_pair's_order": {"agree": 6, "disagree": 0}, "mean_difference": 2.28, "mean_absolute_difference_as_percent_of_the_mean_size": 13.4, "mean_absolute_difference_in_changes_between_members_as_percent_of_their_mean_size": 15.0}}}, {"quantity": "the mean static electronic polarisability, in Å³", "methods_and_checks": ["ωB97M-V without its VV10 term, in PySCF, with all electrons in x2c-TZVPPall and diffuse functions. The polarisability is the electronic part alone, from the dipole in small static fields. The check that follows covers only the members that are marked as within it. On 16 measured polarisabilities (of hydrides, halides, three metallocenes and OsO4), ωB97M-V is off by a mean of 0.31 Å³ (3.6%), which passes the limit of 6% that was set beforehand, as do its trends."], "members": [{"member": "HfF", "ωB97M-V": 12.3}, {"member": "HfF(NMe2)", "ωB97M-V": 16.1}, {"member": "HfF(NMe2)2", "ωB97M-V": 18.3}, {"member": "HfF(NMe2)3", "ωB97M-V": 21.7}]}]}